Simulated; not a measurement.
{"title": "Electromigration barriers: the Rh adatom on RhAl(110)", "crystal": {"formula": "RhAl", "structure": "CsCl type", "space group": "Pm-3m (221)", "r²SCAN conventional cell's edges in Å, and its angles": [2.978, 2.978, 2.978, 90.0, 90.0, 90.0]}, "face": "An ideal cut, bare and relaxed, with no search for a reconstruction or segregation. It has Al and Rh outermost. Of the 5 densest lattice planes that were compared, this has the lowest r²SCAN surface energy, as the mean of a cut's two sides.", "method": "Plane-wave PAW DFT, in a periodic slab of 80 atoms, 8.5 Å thick, with its lowest layers held, about 15 Å of vacuum and a dipole correction, at the perfect crystal's lattice at 0 K, with no spin–orbit coupling or zero-point energy. The learned potential PET-MAD proposed the starting structures, and gives none of the values. Structures and vibrations are r²SCAN's, without spin, with 0.25 eV of Gaussian smearing and k-points about 0.20 Å⁻¹ apart. Energies are single points on an interpolated mesh that is twice as fine, extrapolated from 0.15 eV of smearing to none, each with a search for lower electronic and magnetic states at 0.30 Å⁻¹. PBEsol and RPBE take those structures, scaled to their own volumes of the crystal. The smooth cutoff's middle is 450 eV in r²SCAN and 360 eV in the others.", "lab_check": "This method missed its lab check. The main method differed from 11 measured barriers of a metal's own adatom, on faces of Al, Cu, Ir, Rh and W, by 22% on average (9 too high), and gave no value for 1 more. Our limit for passing is 20%. Vacancies, formation energies and compounds' faces are unchecked.", "our_tests": "In r²SCAN, on pure metals, larger slabs moved 47 defects' easiest barriers on average by 5% of their mean size (0.29 eV at most, and 8 by over 10%), their formation energies by 10% (0.22 eV, and 22), and 39 activation energies by 4% (0.28 eV, and 7). Denser k-points moved barriers and activation energies by under 1% on average, and δD's prefactor by up to twofold. Compounds' faces weren't tested so. A search can miss a lower form or route. ", "about": "As this defect travels it carries 1 Rh atom with it. A migration barrier is the highest saddle of the lowest route found on which the defect advances without end, over the lowest form that has the same atoms, which needn't lie on that route. How much it carries depends on its number too, so the activation energy adds its formation energy, with atoms taken from or given to the bulk. That is an effective energy at 300 °C, with the chemical potentials that the bulk's single defects set at the exact composition. δD is its number per area in equilibrium, with its vibrations' entropy, times its diffusion coefficient and an atom's volume, on a terrace with no steps or thermal expansion. Neither δD nor the activation energy is given where it forms for under 0.15 eV in this slab, since a face with so cheap a defect wouldn't stay as it was cut. Rates are from classical harmonic transition-state theory, with the forms in equilibrium with each other, and are poor for barriers under about 0.15 eV. All methods use r²SCAN's vibrations of all the free atoms, in which any mode under 0.7 THz counts as that, but for a saddle's unstable one. Diffusion is that of a walk on the listed hops. A hop with no prefactor of its own takes that of r²SCAN's limiting one, and a form with no vibrations of its own takes the entropy of r²SCAN's lowest. The walk's count of parallel paths can be threefold off. The temperatures stand for a working chip, an accelerated test and the hottest step in making its wiring, at zero pressure. The current's force isn't calculated here. Lengths are in Å, volumes in Å³, charges in e and moments in μB. Bader charges are rough, and are left out where the program found their basins unstable.", "search": {"about": "The potential tried the extra atom's hops, alone and in exchange with a neighbour. The defect could have at most two further misplaced atoms or empty sites, within about 5 Å, and no deeper than 1.6 Å. It sought no saddle over 7 eV. r²SCAN screened the likely hops by single points, and refined the lowest routes by climbing-image elastic bands.", "on the potential": {"forms": 4, "elastic bands": 56}, "in r²SCAN": {"single points": 8, "relaxations": 4, "elastic bands": 3}}, "supercell": [[5.9571, -8.4246, 0.0], [5.9571, 8.4246, 0.0], [0.0, 0.0, 23.0]], "top layers of the clean face, in r²SCAN": {"Al": {"mean Bader charge": 1.69}, "Rh": {"mean Bader charge": -2.01}}, "forms, with energies over each method's lowest": [{"form": 1, "energy, eV": {"r²SCAN": 0.0, "PBEsol": 0.0, "RPBE": 0.0}, "in r²SCAN": {"parts": [{"part": "Rh adatom", "height over the top": 1.62, "straight beneath": "Rh, 3.8 down", "neighbours": {"Al": "2 at 2.31", "Rh": "2 at 2.75"}, "Bader charge": -1.08}], "structure": {"elements, in order": "Al16Rh16Al24Rh25", "positions": [[1.4893, 2.1061, 6.5], [1.4893, 0.0, 8.6061], [4.4678, -2.1061, 6.5], [4.4678, -4.2123, 8.6061], [4.4678, 2.1061, 6.5], [4.4678, 0.0, 8.6061], [4.4678, 6.3184, 6.5], [4.4678, 4.2123, 8.6061], [7.4464, -2.1061, 6.5], [7.4464, -4.2123, 8.6061], [7.4464, 2.1061, 6.5], [7.4464, 0.0, 8.6061], [1.4893, -2.1061, 6.5], [7.4464, 4.2123, 8.6061], [4.4678, -6.3184, 6.5], [10.4249, 0.0, 8.6061], [0.0, 0.0, 6.5], [5.9571, -6.3184, 8.6061], [2.9785, -4.2123, 6.5], [2.9785, -2.1061, 8.6061], [2.9785, 0.0, 6.5], [2.9785, 2.1061, 8.6061], [2.9785, 4.2123, 6.5], [8.9356, -2.1061, 8.6061], [5.9571, -4.2123, 6.5], [5.9571, -2.1061, 8.6061], [5.9571, 0.0, 6.5], [5.9571, 2.1061, 8.6061], [5.9571, 4.2123, 6.5], [5.9571, 6.3184, 8.6061], [8.9356, 0.0, 6.5], [8.9356, 2.1061, 8.6061], [1.4851, 2.1061, 10.7105], [1.4842, -0.001, 12.8528], [1.6083, 2.1058, 14.9537], [4.4679, -2.108, 10.707], [4.473, -4.2114, 12.8528], [4.4837, -2.1225, 14.9818], [4.4669, 2.1062, 10.7004], [4.4728, -0.0043, 12.83], [4.5008, 2.1061, 14.9774], [4.4679, 6.3203, 10.707], [4.4727, 4.2164, 12.8302], [4.4834, 6.3341, 14.9822], [7.4462, -2.108, 10.707], [7.4412, -4.2115, 12.8528], [7.4305, -2.1223, 14.9819], [7.4472, 2.1062, 10.7004], [7.4414, -0.0043, 12.8301], [7.4133, 2.1059, 14.9772], [1.4892, -2.1043, 10.707], [7.4414, 4.2165, 12.8301], [1.4738, -2.0903, 14.9821], [4.472, -6.3185, 10.7105], [10.4299, -0.001, 12.8528], [4.3489, -6.3185, 14.9531], [0.0, -0.0022, 10.6977], [5.957, -6.3186, 12.7697], [0.0, -0.0138, 14.8593], [2.9799, -4.2133, 10.7018], [2.9786, -2.1063, 12.7704], [2.946, -4.1916, 14.8256], [2.9772, 0.001, 10.7018], [2.9821, 2.1061, 12.7727], [3.0113, -0.0209, 14.8255], [2.9772, 4.2113, 10.7019], [8.9356, -2.1062, 12.7705], [3.0109, 4.233, 14.8255], [5.9571, -4.2102, 10.6977], [5.9571, -2.1166, 12.7743], [5.9572, -4.1988, 14.8591], [5.9571, -0.0041, 10.6993], [5.9571, 2.1061, 12.76], [5.957, -0.0041, 14.822], [5.9571, 4.2164, 10.6994], [5.9571, 6.3287, 12.7743], [5.9572, 4.2161, 14.8219], [8.937, 0.001, 10.7018], [8.9319, 2.1061, 12.7726], [8.9032, -0.0208, 14.8257], [-0.0004, 2.1053, 16.6117]]}}}, {"form": 2, "energy, eV": {"r²SCAN": 0.73, "PBEsol": 0.74, "RPBE": 0.74}, "in r²SCAN": {"parts": [{"part": "Rh adatom", "height over the top": 1.81, "straight beneath": "no atom", "neighbours": {"Al": "1 at 2.34", "Rh": "2 at 2.54"}, "moment": 1.06}]}}], "hops, with energies likewise": [{"hop": 1, "from form": 2, "to form": 1, "moves": ["Rh goes 2.07 Å"], "saddle, eV": {"r²SCAN": 0.84, "PBEsol": 0.84, "RPBE": 0.84}, "r²SCAN Vineyard prefactor from form 1, THz": 7.0}, {"hop": 2, "from form": 2, "to form": 2, "moves": ["Rh goes 1.35 Å"], "saddle, eV": {"r²SCAN": 0.81, "PBEsol": 0.76, "RPBE": 0.81}, "r²SCAN Vineyard prefactor from form 1, THz": 18.0}], "directions": {"along [001]": {"the hops in one period of r²SCAN's route, each in some orientation and sense": [1, 1], "limiting hop": {"r²SCAN": 1, "PBEsol": 1, "RPBE": 1}, "migration barrier, eV": {"r²SCAN": 0.84, "PBEsol": 0.84, "RPBE": 0.84, "spread": "0.01 eV, or 1% of their mean size"}, "activation energy, with its formation, eV": {"r²SCAN": 2.89, "PBEsol": 3.02, "RPBE": 2.56, "spread": "0.46 eV, or 16% of their mean size"}, "rates": {"r²SCAN unstable mode, i THz": 1.9, "r²SCAN Vineyard prefactor from form 1, in the fixed cell, THz": 7.0, "log10 of the passages over one such saddle each way, per second, over the number of defects in the lowest form": {"100 °C": {"r²SCAN": 1.5, "PBEsol": 1.6, "RPBE": 1.6, "spread": 0.1}, "300 °C": {"r²SCAN": 5.4, "PBEsol": 5.5, "RPBE": 5.5, "spread": 0.1}, "400 °C": {"r²SCAN": 6.5, "PBEsol": 6.6, "RPBE": 6.6, "spread": 0.1}}}, "log10 of the defect's own diffusion coefficient at 300 °C, in cm²/s": {"r²SCAN": -9.6, "PBEsol": -9.6, "RPBE": -9.6}, "log10 of δD, in cm³/s": {"100 °C": {"r²SCAN": -48.3, "PBEsol": -50.1, "RPBE": -43.9, "spread": 6.2}, "300 °C": {"r²SCAN": -34.7, "PBEsol": -35.9, "RPBE": -31.8, "spread": 4.1}, "400 °C": {"r²SCAN": -30.9, "PBEsol": -31.9, "RPBE": -28.5, "spread": 3.4}}, "limiting saddle, in r²SCAN": {"moving atoms": [{"element": "Rh", "off the straight line": 0.07, "neighbours": {"Al": "1 at 2.28", "Rh": "1 at 2.49, 1 at 2.82"}, "Bader charge": -0.61, "moment": 1.01}], "structure": {"elements, in order": "Al16Rh16Al24Rh25", "positions": [[1.4893, 2.1061, 6.5], [1.4893, 0.0, 8.6061], [4.4678, -2.1061, 6.5], [4.4678, -4.2123, 8.6061], [4.4678, 2.1061, 6.5], [4.4678, 0.0, 8.6061], [4.4678, 6.3184, 6.5], [4.4678, 4.2123, 8.6061], [7.4464, -2.1061, 6.5], [7.4464, -4.2123, 8.6061], [7.4464, 2.1061, 6.5], [7.4464, 0.0, 8.6061], [1.4893, -2.1061, 6.5], [7.4464, 4.2123, 8.6061], [4.4678, -6.3184, 6.5], [10.4249, 0.0, 8.6061], [0.0, 0.0, 6.5], [5.9571, -6.3184, 8.6061], [2.9785, -4.2123, 6.5], [2.9785, -2.1061, 8.6061], [2.9785, 0.0, 6.5], [2.9785, 2.1061, 8.6061], [2.9785, 4.2123, 6.5], [8.9356, -2.1061, 8.6061], [5.9571, -4.2123, 6.5], [5.9571, -2.1061, 8.6061], [5.9571, 0.0, 6.5], [5.9571, 2.1061, 8.6061], [5.9571, 4.2123, 6.5], [5.9571, 6.3184, 8.6061], [8.9356, 0.0, 6.5], [8.9356, 2.1061, 8.6061], [1.4874, 2.1075, 10.7099], [1.4891, -0.0119, 12.825], [1.5331, 2.2716, 14.9332], [4.466, -2.1047, 10.7118], [4.4687, -4.2163, 12.8424], [4.4196, -2.0706, 15.0009], [4.4685, 2.103, 10.7062], [4.4491, 0.0006, 12.8638], [4.4562, 2.0935, 14.9807], [4.4693, 6.3154, 10.6995], [4.4813, 4.2111, 12.8178], [4.5019, 6.3181, 14.9836], [7.4422, -2.1034, 10.7077], [7.4416, -4.2002, 12.837], [7.457, -2.0844, 14.9676], [7.4515, 2.1029, 10.7134], [7.4431, 0.005, 12.8379], [7.4555, 2.1057, 14.9777], [1.4907, -2.1104, 10.7059], [7.4507, 4.2057, 12.8442], [1.4829, -2.1736, 15.0345], [4.4686, -6.3176, 10.7104], [10.4148, -0.0038, 12.815], [4.5599, -6.3496, 15.0573], [0.001, 0.0026, 10.6928], [5.9604, -6.3238, 12.7875], [-0.0034, -0.1027, 14.8111], [2.9812, -4.2107, 10.7061], [2.9811, -2.1043, 12.7858], [2.9992, -4.2377, 14.8393], [2.9775, -0.0004, 10.7032], [2.9767, 2.1057, 12.7813], [2.8756, -0.0236, 14.8927], [2.9768, 4.2123, 10.6995], [8.931, -2.0965, 12.7611], [3.0263, 4.2695, 14.8058], [5.957, -4.2093, 10.7028], [5.953, -2.0956, 12.7785], [5.9357, -4.1465, 14.8353], [5.9526, -0.0027, 10.7022], [5.9548, 2.0942, 12.7702], [5.9444, 0.0059, 14.8382], [5.9621, 4.2032, 10.6939], [5.9513, 6.3061, 12.7474], [5.9578, 4.1875, 14.8247], [8.9342, 0.0005, 10.6933], [8.9456, 2.1008, 12.7791], [8.9448, 0.0095, 14.8231], [1.0433, 1.0155, 16.7689]]}}}, "across [001]": {"the hops in one period of r²SCAN's route, each in some orientation and sense": [1, 1, 2], "limiting hop": {"r²SCAN": 1, "PBEsol": 1, "RPBE": 1}, "energies and rates": "the same as along [001]", "log10 of the defect's own diffusion coefficient at 300 °C, in cm²/s": {"r²SCAN": -9.4, "PBEsol": -9.3, "RPBE": -9.3}, "log10 of δD, in cm³/s": {"100 °C": {"r²SCAN": -48.1, "PBEsol": -49.9, "RPBE": -43.6, "spread": 6.3}, "300 °C": {"r²SCAN": -34.5, "PBEsol": -35.6, "RPBE": -31.6, "spread": 4.0}, "400 °C": {"r²SCAN": -30.7, "PBEsol": -31.7, "RPBE": -28.3, "spread": 3.4}}}}, "for reference, copper's adatom on (111), calculated alike": {"migration barrier, eV": {"r²SCAN": 0.05, "PBEsol": 0.05, "RPBE": 0.05}, "activation energy, with its formation, eV": {"r²SCAN": 0.94, "PBEsol": 0.99, "RPBE": 0.75}}, "doubts": ["Some of these results are doubtful; see the notes after them."], "notes_on_the_results": {"doubts": ["The search found other magnetic states, lower by up to 0.16 eV in r²SCAN, 0.03 eV in PBEsol and 0.04 eV in RPBE. Their energies are used, but their structures weren't relaxed again. r²SCAN tends to overstate metals' magnetism."]}, "run_times": ["r²SCAN relaxation of the crystal, and its stresses in each functional, in the DFT code (2 atoms): 15 s on 16 vCPUs (AMD EPYC).", "r²SCAN relaxation of the clean face in the DFT code (10 atoms): 7 s on 16 vCPUs (AMD EPYC).", "r²SCAN relaxation (80 atoms): 32 s on 16 vCPUs (AMD EPYC).", "r²SCAN single point, with a search for lower electronic states, in the DFT code, 4 runs (80 to 81 atoms): 22 to 25 s each on one H200.", "PBEsol single point, with a search for lower electronic states, in the DFT code, 5 runs (80 to 81 atoms): 13 to 22 s each on one H200.", "RPBE single point, with a search for lower electronic states, in the DFT code, 5 runs (80 to 81 atoms): 14 to 19 s each on one H200.", "r²SCAN vibrations in the DFT code (80 atoms): 25 s on one H100.", "search for forms and paths on a learned potential (81 atoms): 354 s on 16 vCPUs (Intel Xeon).", "r²SCAN single points on proposed structures in the DFT code (81 atoms): 17 s on one H200.", "r²SCAN single points on proposed structures in the DFT code (81 atoms): 15 s on one H100.", "r²SCAN relaxation, 3 runs (81 atoms): 8 to 14 s each on one H200.", "r²SCAN relaxation (81 atoms): 13 s on one H100.", "r²SCAN climbing-image elastic band in the DFT code, 3 runs (81 atoms): 366 to 681 s each on 16 vCPUs (AMD EPYC).", "r²SCAN vibrations in the DFT code, 3 runs (81 atoms): 96 to 320 s each on one H200.", "r²SCAN single point, with a search for lower electronic states, in the DFT code (81 atoms): 29 s on one H100."]}